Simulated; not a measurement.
{"material": "amorphous SiO₂/largely crystalline HfO₂ with an oxide layer of B, at 3.6×10¹⁴ cations/cm²", "family": "thinner and thicker dipole layers between amorphous silica and largely crystalline hafnia", "design": {"dopant": "B", "codopant": null, "share": 50, "cations": 4}, "added_cations_1e14_per_cm2": {"B": 3.63}, "method": "Learned potentials made this structure. NEP89 quenched the two films, and PET-MAD relaxed them, and then, with every mass set to 25 u, melted the middle of the stack at 5000 K, held it at 3200 K for 4.5 ps, cooled it to 1400 K in 9 ps and then to 100 K, and relaxed it. r²SCAN at 500 eV (PAW, Γ point, dipole correction) then relaxed it for up to 12 steps, towards 0.12 eV/Å. Atoms tagged 0 stayed where the potentials put them, and those tagged 2 moved as one body. The undoped stacks' and crystalline oxides' values were calculated beforehand in the DFT code, with the same PAW files. A threshold shift is the vacuum step of a blank, which is the same stack with a layer of HfO₂, less this stack's. The blank's layer has as many cations as this one. What HSE06 adds to the blank is taken from a blank with eight. No cell was tested for whether bonds still join the silica to the hafnia.", "check_against_measurements": "At this dose the method failed its check. With La, Al and Y, mean shifts from the blank were 0.165 V off, where predicting no shift gives 0.166, though the three came out in the measured order. From the stack with no layer, which wasn't the check's zero, they were 0.05 V off. The measured values were interpolated or scaled from other doses, and the other elements and quantities are unchecked at this one. No measured shift was compared for B.", "limits": "There is no silicon channel, gate metal or fixed charge, and the layer was put at the interface by hand. The potentials have no explicit long-range electrostatics. PET-MAD's energies favour large dipoles more than r²SCAN's do, so it probably exaggerates differences between layers. The slab's free faces can set its gap. The melt's height is fixed by an assumed volume for each oxide, which the added thickness mostly repeats.", "note": "This is one small glass. Its step scatters from glass to glass by 0.6 to 1.2 V, depending on the layer, so only the mean of many is a prediction. A state's shares are as the DFT code divides it among the atoms, and another division would give other shares.", "zero_of_the_shifts": "The blank only adds HfO₂ to HfO₂, which should shift nothing, yet its vacuum step lies 0.21 ± 0.05 V from that of the stack with no layer, for an unknown cause. So the zero of these shifts is unsure by about that much, and those from the blank were mostly more negative than the measured ones. This layer's mean shift is negative from the blank and positive from the stack with no layer, so the calculation doesn't show which way it moves a threshold.", "threshold_shift_of_all_cells_V": {"mean": -0.098, "standard_error": 0.08, "cells": 127, "mean_from_the_stack_with_no_layer": 0.111}, "r2SCAN": {"vacuum_step_hafnia_less_silica_eV": -2.175, "slab_gap_eV": 4.333, "highest_filled_state_shares": {"Si": 0.01, "O": 0.95, "Hf": 0.04, "B": 0.01}, "lowest_empty_state_shares": {"Si": 0.0, "O": 0.39, "Hf": 0.61, "B": 0.0}, "threshold_shift_V": -0.233, "largest_force_left_eV_per_angstrom": 0.073, "dopants": {"B": {"effective_coordination_number": 2.96, "oxygen_bond_angstrom": 1.366, "share_of_its_oxygens_on_Si": 0.67, "share_of_its_oxygens_on_Hf": 0.42}}, "Si_O_Si_bridges": 40, "oxygens_on_one_Si": 17, "O_O_bonds": 0}, "structure_from_the_learned_potentials": {"cell_angstrom": [10.5, 10.5, 28.0], "elements": "Si O O O O O Si O O O O O Si Si O Si O O O Si O O O Si O Si Si Si O O Si Si O Si Si Si O O O Si Si O Si O O Si O O O O O Si O Si O O O O Si O Si O Si O O O O O O O O O O O O O O O Hf Hf O O O O O Hf Hf Hf Hf O O O O O O O Hf O Hf Hf O Hf O Hf Hf O O O O O Hf O O O O O O Hf O O O Hf O O Hf Hf O Hf O O Hf O Hf Hf O Hf O O O O O O Hf Hf B B O O O B O O B O", "tags": "1101111100111111100001001000011101100010000010000010101010100010111001111112221212212121112122112122222122211121121221121211111222122122111222111111111111", "positions_angstrom": [[10.242, 3.204, 11.558], [2.899, 5.164, 13.09], [5.498, 1.942, 8.004], [5.408, 6.014, 10.735], [9.791, 4.618, 10.913], [3.528, 7.733, 10.285], [2.422, 6.748, 9.638], [2.483, 1.908, 15.079], [8.62, 5.064, 6.904], [3.021, 6.167, 8.21], [4.128, 10.432, 14.555], [7.299, 4.886, 11.76], [5.086, 7.598, 10.704], [6.326, 9.509, 12.608], [3.937, 4.018, 11.047], [7.649, 5.328, 16.579], [8.721, 0.153, 16.631], [2.45, 4.68, 6.001], [6.457, 4.384, 8.233], [3.416, 8.642, 6.465], [3.221, 0.674, 7.644], [8.217, 5.923, 9.41], [1.993, 8.897, 7.261], [6.089, 3.212, 7.182], [6.355, 5.889, 17.412], [8.752, 9.887, 7.526], [2.376, 6.126, 6.696], [6.188, 8.374, 8.016], [5.011, 3.895, 6.178], [4.099, 1.477, 10.116], [2.512, 4.493, 11.67], [4.922, 1.65, 11.53], [9.232, 0.253, 6.227], [8.538, 5.619, 10.936], [9.993, 0.936, 15.892], [0.744, 7.982, 7.788], [3.233, 3.182, 7.997], [9.786, 8.64, 7.699], [1.075, 7.6, 9.319], [7.53, 5.58, 8.02], [8.826, 3.444, 6.805], [0.48, 1.343, 7.844], [0.002, 1.269, 6.285], [3.533, 9.895, 5.435], [1.944, 5.606, 10.65], [3.462, 3.5, 6.397], [7.404, 2.807, 6.334], [4.726, 8.61, 7.398], [8.807, 0.345, 8.846], [3.287, 2.171, 5.491], [5.275, 4.77, 13.21], [3.953, 1.818, 8.546], [3.842, 1.796, 12.736], [2.821, 0.724, 6.038], [1.337, 3.384, 11.899], [9.991, 2.781, 5.878], [5.856, 0.35, 11.819], [9.069, 2.975, 8.347], [5.458, 4.572, 11.545], [6.768, 6.92, 7.598], [9.789, 1.638, 8.904], [0.836, 6.633, 6.858], [3.073, 0.975, 13.895], [7.237, 9.408, 7.352], [5.333, 8.296, 12.148], [10.174, 1.991, 10.443], [9.208, 3.019, 12.817], [3.229, 7.18, 5.784], [1.272, 0.677, 5.524], [8.872, 7.032, 11.605], [3.982, 5.36, 15.152], [6.026, 8.394, 9.63], [1.434, 6.571, 18.009], [6.85, 2.277, 14.77], [3.164, 10.447, 17.187], [10.067, 5.296, 22.516], [2.01, 5.302, 22.555], [7.578, 3.554, 20.747], [7.453, 3.679, 13.536], [0.862, 0.047, 22.136], [8.792, 8.694, 18.923], [10.104, 3.546, 20.559], [2.011, 8.796, 22.555], [6.041, 8.861, 18.205], [4.811, 5.308, 22.497], [9.907, 10.247, 18.475], [3.442, 8.801, 21.021], [9.765, 3.485, 18.204], [2.624, 5.401, 16.656], [0.933, 9.031, 18.986], [4.813, 1.808, 22.499], [8.967, 6.348, 16.689], [10.104, 7.048, 20.559], [4.853, 7.053, 20.538], [9.092, 1.712, 18.865], [6.134, 1.827, 18.209], [8.695, 5.304, 21.043], [1.16, 3.516, 17.572], [8.694, 1.804, 21.043], [0.862, 7.049, 22.138], [7.58, 7.056, 20.748], [6.103, 0.056, 22.131], [4.812, 8.806, 22.495], [2.431, 1.941, 17.041], [0.863, 3.548, 22.138], [2.324, 0.048, 20.737], [4.852, 3.551, 20.542], [0.661, 0.736, 17.05], [9.239, 5.278, 18.964], [6.337, 9.759, 14.223], [6.104, 3.555, 22.13], [3.741, 3.522, 16.891], [3.64, 8.752, 18.965], [7.252, 5.306, 22.56], [10.39, 0.336, 14.483], [2.326, 3.551, 20.74], [10.067, 8.804, 22.515], [10.062, 7.092, 18.424], [6.002, 2.916, 11.616], [2.014, 1.798, 22.555], [3.626, 1.91, 18.862], [6.104, 7.056, 22.127], [3.626, 7.249, 16.905], [0.104, 8.457, 16.759], [2.174, 8.616, 17.512], [5.05, 7.159, 18.359], [1.878, 0.106, 13.24], [3.443, 1.801, 21.023], [7.254, 1.807, 22.565], [7.576, 0.058, 20.749], [4.916, 3.487, 18.463], [7.252, 8.807, 22.561], [3.442, 5.303, 21.023], [4.938, 10.469, 18.266], [2.323, 7.051, 20.736], [8.694, 8.807, 21.042], [5.759, 0.313, 16.278], [7.797, 3.811, 17.31], [1.15, 5.857, 15.415], [4.851, 0.054, 20.542], [10.072, 1.798, 22.512], [10.102, 0.044, 20.556], [10.316, 7.277, 15.142], [7.381, 1.765, 16.566], [0.884, 9.992, 13.953], [4.041, 5.103, 13.858], [7.59, 4.993, 14.992], [3.951, 5.296, 18.828], [9.448, 2.448, 16.1], [5.403, 10.343, 15.024], [7.832, 9.036, 12.268], [8.823, 7.562, 13.886], [8.502, 7.878, 12.616], [0.891, 8.675, 14.181]]}, "structure_after_r2SCAN": {"cell_angstrom": [10.5, 10.5, 28.0], "elements": "Si O O O O O Si O O O O O Si Si O Si O O O Si O O O Si O Si Si Si O O Si Si O Si Si Si O O O Si Si O Si O O Si O O O O O Si O Si O O O O Si O Si O Si O O O O O O O O O O O O O O O Hf Hf O O O O O Hf Hf Hf Hf O O O O O O O Hf O Hf Hf O Hf O Hf Hf O O O O O Hf O O O O O O Hf O O O Hf O O Hf Hf O Hf O O Hf O Hf Hf O Hf O O O O O O Hf Hf B B O O O B O O B O", "tags": "1101111100111111100001001000011101100010000010000010101010100010111001111112221212212121112122112122222122211121121221121211111222122122111222111111111111", "positions_angstrom": [[10.372, 3.152, 11.486], [3.067, 5.081, 13.004], [5.498, 1.942, 8.004], [5.481, 5.99, 10.702], [9.897, 4.503, 10.738], [3.556, 7.705, 10.306], [2.439, 6.748, 9.634], [2.688, 1.69, 14.947], [8.62, 5.064, 6.904], [3.021, 6.167, 8.21], [4.394, 10.267, 14.434], [7.406, 4.809, 11.63], [5.119, 7.563, 10.691], [6.515, 9.421, 12.436], [4.048, 3.963, 10.934], [7.882, 5.15, 16.427], [8.985, -0.05, 16.446], [2.45, 4.68, 6.001], [6.457, 4.384, 8.233], [3.416, 8.642, 6.465], [3.221, 0.674, 7.644], [8.27, 5.966, 9.379], [1.993, 8.897, 7.261], [6.089, 3.212, 7.182], [6.58, 5.658, 17.279], [8.752, 9.887, 7.526], [2.376, 6.126, 6.696], [6.188, 8.374, 8.016], [5.011, 3.895, 6.178], [4.141, 1.398, 10.09], [2.636, 4.439, 11.584], [5.095, 1.544, 11.411], [9.232, 0.253, 6.227], [8.676, 5.534, 10.852], [10.263, 0.733, 15.726], [0.744, 7.982, 7.788], [3.233, 3.182, 7.997], [9.786, 8.64, 7.699], [1.088, 7.592, 9.322], [7.53, 5.58, 8.02], [8.826, 3.444, 6.805], [0.48, 1.343, 7.844], [0.002, 1.269, 6.285], [3.533, 9.895, 5.435], [2.013, 5.574, 10.634], [3.462, 3.5, 6.397], [7.404, 2.807, 6.334], [4.726, 8.61, 7.398], [8.807, 0.345, 8.846], [3.287, 2.171, 5.491], [5.427, 4.63, 13.1], [3.953, 1.818, 8.546], [4.092, 1.684, 12.678], [2.821, 0.724, 6.038], [1.463, 3.331, 11.829], [9.991, 2.781, 5.878], [6.073, 0.262, 11.625], [9.069, 2.975, 8.347], [5.58, 4.502, 11.418], [6.768, 6.92, 7.598], [9.789, 1.638, 8.904], [0.836, 6.633, 6.858], [3.325, 0.787, 13.769], [7.237, 9.408, 7.352], [5.415, 8.254, 12.131], [10.257, 1.914, 10.426], [9.343, 3.005, 12.75], [3.229, 7.18, 5.784], [1.272, 0.677, 5.524], [9.148, 6.819, 11.68], [4.173, 5.15, 15.062], [6.034, 8.39, 9.625], [1.688, 6.374, 17.893], [7.056, 2.151, 14.662], [3.434, 10.233, 17.032], [10.343, 5.068, 22.358], [2.286, 5.073, 22.397], [7.854, 3.325, 20.589], [7.545, 3.573, 13.399], [1.138, -0.182, 21.978], [9.049, 8.477, 18.766], [10.381, 3.317, 20.4], [2.287, 8.567, 22.397], [6.28, 8.631, 18.041], [5.088, 5.079, 22.339], [10.161, 10.024, 18.305], [3.719, 8.572, 20.862], [10.025, 3.269, 18.031], [2.8, 5.168, 16.535], [1.185, 8.821, 18.83], [5.089, 1.579, 22.34], [9.189, 6.166, 16.548], [10.38, 6.819, 20.401], [5.129, 6.824, 20.38], [9.354, 1.5, 18.699], [6.404, 1.643, 18.059], [8.971, 5.075, 20.885], [1.424, 3.325, 17.409], [8.971, 1.575, 20.884], [1.139, 6.82, 21.979], [7.856, 6.827, 20.589], [6.379, -0.173, 21.972], [5.088, 8.577, 22.336], [2.688, 1.718, 16.897], [1.14, 3.319, 21.979], [2.6, -0.181, 20.579], [5.128, 3.322, 20.384], [0.923, 0.517, 16.89], [9.507, 5.053, 18.806], [6.634, 9.74, 14.033], [6.381, 3.326, 21.972], [3.991, 3.284, 16.739], [3.893, 8.537, 18.809], [7.528, 5.077, 22.402], [10.674, 0.152, 14.312], [2.603, 3.322, 20.582], [10.344, 8.576, 22.356], [10.313, 6.876, 18.272], [6.131, 2.839, 11.457], [2.29, 1.569, 22.397], [3.886, 1.684, 18.714], [6.381, 6.827, 21.969], [3.849, 7.031, 16.759], [0.342, 8.256, 16.615], [2.429, 8.405, 17.355], [5.271, 6.938, 18.195], [2.17, -0.108, 13.086], [3.72, 1.572, 20.865], [7.531, 1.578, 22.407], [7.852, -0.171, 20.59], [5.161, 3.27, 18.301], [7.528, 8.578, 22.403], [3.719, 5.074, 20.864], [5.204, 10.25, 18.107], [2.6, 6.822, 20.577], [8.97, 8.578, 20.883], [6.032, 0.117, 16.148], [8.079, 3.628, 17.122], [1.335, 5.687, 15.318], [5.127, -0.175, 20.383], [10.348, 1.569, 22.353], [10.379, -0.184, 20.398], [10.514, 7.13, 14.99], [7.645, 1.575, 16.411], [1.159, 9.796, 13.79], [4.209, 4.959, 13.759], [7.762, 4.881, 14.836], [4.185, 5.07, 18.682], [9.724, 2.244, 15.953], [5.681, 10.213, 14.873], [7.97, 8.837, 12.04], [8.948, 7.593, 13.867], [8.673, 7.765, 12.556], [1.136, 8.478, 14.03]]}, "run_times": ["melt and quench of 2 cells with the learned potential PET-MAD, 64 runs (154 atoms): 2,157 to 5,452 s each on 4 vCPUs (AMD EPYC, Intel Xeon).", "r²SCAN relaxation, 128 runs (154 atoms): 102 to 802 s each on 16 vCPUs (AMD EPYC, Intel Xeon).", "HSE06 single point, 4 runs (154 atoms): 323 to 417 s each on 16 vCPUs (AMD EPYC)."]}